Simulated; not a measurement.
{"formula": "Sr12MgZn6", "space_group": "Im-3", "property": "magnetic moments under pressure", "method": {"name": "r²SCAN, from cells of slightly less and more volume with the shape and atoms relaxed, at 0 K", "program": "dft", "known_error": "In our tests of r²SCAN on three strongly magnetic metals, the net moment's fall with pressure was within 12% of the measured one in two of them, but three times too small in YFe₂, and in 29 crystals whose d ln m/d ln V was 1 or more, another meta-GGA found no magnetic order in half, and typically differed by a factor of two in the rest."}, "notes": ["The remaining notes are on the crystal's structure and ground state.", "r²SCAN can give a metal moments that are too large, or that the real one lacks, and can choose the wrong order."], "structure": {"cell": {"a": 11.371}, "sites": [["Sr", "24g", 0, 0.1864, 0.3009], ["Mg", "2a", 0, 0, 0], ["Zn", "12e", 0.1106, 0, 0.5]], "relaxed_in": "r²SCAN", "starting_structure": "a calculated one from the Alexandria database"}, "values": {"log_moment_slope_with_log_volume": -0.62, "hydrostatic_bulk_modulus_GPa": 17.9}, "ground_state": {"method": "r²SCAN", "program": "dft", "energy_above_hull_meV_per_atom": 21, "magnetic_order": "ferromagnetic"}, "notes_on_the_results": {"notes": ["With 2% less and more volume (steps of 0.02 in ln V), and the shape and atoms relaxed, in the same magnetic order, the pressure changes by +0.37 and −0.34 GPa, which is a bulk modulus of 17.9 GPa.", "The integral of the spin density's size, which is 0.27 μB per atom, changes by +1.15% when squeezed and by −1.31% when stretched, so d ln m/d ln V is −0.62. The net moment changes by −0.018 and +0.013 μB per formula unit."]}, "run_times": {"this_property": ["r²SCAN relaxation in a fixed cell, 3 runs (19 atoms, 5×5×5 k-mesh, spin-polarised, 3 steps): 51 to 56 s each on 16 vCPUs (AMD EPYC), summing to 2.7 min."]}}